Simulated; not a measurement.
{"formula": "SrY2Au2", "space_group": "P4/mbm", "property": "Bader charges", "method": {"name": "r²SCAN, with Bader's analysis of the density", "program": "our DFT code", "known_error": "In our tests on over 100 crystals, our DFT code's and VASP's mean charges of an element differed by 0.01 e in the median, and by about 0.3 e at most, in perchlorates, where our DFT code's match a calculation with all the electrons."}, "notes": ["A Bader charge is not an oxidation state: in a salt it's usually smaller, and in an alloy it also counts how the atoms share the space.", "Our own script averages the atoms' charges, and gives any maximum of the density on a bond between two like atoms of a non-metal or metalloid to those atoms.", "Electrons between the atoms, as in an electride, count as an atom's unless the density has a maximum there.", "The values leave out spin–orbit coupling."], "structure": {"cell": {"a": 8.345, "c": 3.89}, "sites": [["Sr", "2a", 0, 0, 0], ["Y", "4h", 0.1516, 0.6516, 0.5], ["Au", "4g", 0.3645, 0.8645, 0]], "relaxed_in": "r²SCAN", "starting_structure": "a calculated one from the Alexandria database"}, "values": {"mean_charges_e": {"Sr": 1.05, "Y": 1.58, "Au": -2.1}, "mean_basin_volumes_Å3": {"Sr": 22.7, "Y": 19.0, "Au": 37.4}}, "ground_state": {"method": "r²SCAN", "program": "our DFT code", "energy_above_hull_meV_per_atom": 123, "magnetic_order": "none"}, "run_times": {"this_property": ["Our DFT code, r²SCAN single point with Bader charges (10 atoms, 350 k-points): 33 s on 4 vCPUs (Intel Xeon)."]}}